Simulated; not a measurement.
{"formula": "C6H2O2N2Cl2", "space_group": "P-1", "property": "electric field gradients and quadrupole couplings", "method": {"name": "r²SCAN+rVV10", "program": "dft", "known_error": "In our tests on 74 crystals, 83 quadrupole couplings of various elements lay typically 10% from the measured ones, and within 25% four times in five, though small ones can be far off."}, "notes": ["The gradients are for atoms at rest. Vzz is the tensor's principal value of largest size. A coupling is the size of eQVzz/h, for the isotope's tabulated quadrupole moment Q (Stone, IAEA, INDC(NDS)-0833, 2021). A site's number counts its element's sites in the structure's order.", "Our tests had no ²H, and no ¹⁴N in a molecule. Where water or a CH₃, NH₃ or NH₄ group turns, a measured coupling is an average, and can be far smaller."], "caution": "Some of these results are doubtful; see the notes after them.", "values": {"sites": {"C1": {"Vzz_1e21_V_per_m2": -2.51, "asymmetry": 0.92}, "C2": {"Vzz_1e21_V_per_m2": -1.57, "asymmetry": 0.9}, "C3": {"Vzz_1e21_V_per_m2": 1.95, "asymmetry": 0.8}, "C4": {"Vzz_1e21_V_per_m2": 2.46, "asymmetry": 0.31}, "C5": {"Vzz_1e21_V_per_m2": 2.72, "asymmetry": 0.94}, "C6": {"Vzz_1e21_V_per_m2": 2.81, "asymmetry": 0.25}, "H1": {"Vzz_1e21_V_per_m2": 2.82, "asymmetry": 0.07, "isotope": "2H", "quadrupole_coupling_size_MHz": 0.195, "highest_NQR_line_MHz": 0.15}, "H2": {"Vzz_1e21_V_per_m2": 2.85, "asymmetry": 0.06, "isotope": "2H", "quadrupole_coupling_size_MHz": 0.197, "highest_NQR_line_MHz": 0.151}, "O1": {"Vzz_1e21_V_per_m2": 19.5, "asymmetry": 0.69, "isotope": "17O", "quadrupole_coupling_size_MHz": 12.1, "highest_NQR_line_MHz": 3.36}, "O2": {"Vzz_1e21_V_per_m2": 20.6, "asymmetry": 0.41, "isotope": "17O", "quadrupole_coupling_size_MHz": 12.7, "highest_NQR_line_MHz": 3.7}, "N1": {"Vzz_1e21_V_per_m2": 10.9, "asymmetry": 0.56, "isotope": "14N", "quadrupole_coupling_size_MHz": 5.36, "highest_NQR_line_MHz": 4.77}, "N2": {"Vzz_1e21_V_per_m2": 5.93, "asymmetry": 0.91, "isotope": "14N", "quadrupole_coupling_size_MHz": 2.93, "highest_NQR_line_MHz": 2.86}, "Cl1": {"Vzz_1e21_V_per_m2": 37.3, "asymmetry": 0.16, "Vzz_axis": "towards a neighbouring C", "isotope": "35Cl", "quadrupole_coupling_size_MHz": 73.7, "highest_NQR_line_MHz": 37.0}, "Cl2": {"Vzz_1e21_V_per_m2": 36.5, "asymmetry": 0.15, "Vzz_axis": "towards a neighbouring C", "isotope": "35Cl", "quadrupole_coupling_size_MHz": 72.2, "highest_NQR_line_MHz": 36.2}}}, "structure": {"cell": {"a": 7.157, "b": 7.551, "c": 8.102, "alpha": 91.95, "beta": 110.02, "gamma": 115.98}, "sites": [["C", "2i", 0.0273, 0.2639, 0.3944], ["C", "2i", 0.0364, 0.2873, 0.0921], ["C", "2i", 0.1273, 0.3677, 0.2801], ["C", "2i", 0.1619, 0.9202, 0.6838], ["C", "2i", 0.1637, 0.9014, 0.9843], ["C", "2i", 0.2562, 0.0016, 0.8718], ["H", "2i", 0.2449, 1.0059, 0.602], ["H", "2i", 0.4068, 0.1473, 0.9265], ["O", "2i", 0.3313, 0.5699, 0.1434], ["O", "2i", 0.4527, 0.6774, 0.4491], ["N", "2i", 0.1594, 0.4081, 0.0126], ["N", "2i", 0.3115, 0.5456, 0.3165], ["Cl", "2i", 0.1357, 0.3653, 0.6197], ["Cl", "2i", 0.2828, 0.9959, 0.2121]], "relaxed_in": "r²SCAN+rVV10", "starting_structure": "a measured one from the Crystallography Open Database"}, "ground_state": {"method": "r²SCAN+rVV10", "program": "dft", "energy_above_hull_meV_per_atom": 544, "magnetic_order": "none"}, "notes_on_the_results": {"notes": ["By Löwdin's projections, Cl1's p orbital along the axis of Vzz holds 1.23 electrons, and the two across it 1.93 each on average; Cl2's p orbital along the axis of Vzz holds 1.25 electrons, and the two across it 1.93 each on average. These counts move charge from anions to cations, so they compare only between sites with like neighbours, and to about 0.03 electron. In our tests such counts followed large changes of a gradient, but not always those of about 10%.", "Where the asymmetry is near 1, Vzz's sign and axis say little.", "The remaining notes are on the crystal's structure and ground state.", "In our tests on crystals of molecules, so narrow a gap in r²SCAN+rVV10 was typically 25 to 40% narrower than HSE06's, which may itself be too narrow."]}, "run_times": {"this_property": ["r²SCAN+rVV10 single point with electric field gradients (28 atoms, 120 k-points): 19 s on 16 vCPUs (AMD EPYC).", "r²SCAN+rVV10 single point (28 atoms, 120 k-points): 21 s on 16 vCPUs (AMD EPYC).", "Together these used 11 vCPU-minutes."]}}